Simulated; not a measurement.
{"material": "amorphous Hf₆₇Nb₃₃ oxide", "nominal_atomic_percent": {"Hf": 21.17, "Nb": 10.43, "O": 68.4}, "how_its_cells_were_made": "The learned potential PET-MAD-S 1.6 cooled 6 melts of about 99 atoms (starting temperature 4400 to 4500 K) at 96 to 98 K/ps, with its pressure corrected to DFT's, to 45% of their starting temperature, and then to 300 K in a few ps. VASP, in r²SCAN+rVV10 without spin, then relaxed each glass's atoms and volume at 0 K. Springs kept the hot anions from pairing. So fast a quench leaves more disorder than a real glass has, and the composition may really crystallise or unmix.", "cell": "Number 6 of 6. One cell's values scatter about the glass's.", "atoms_in_the_cell": {"Hf": 22, "Nb": 10, "O": 69}, "structure": {"method": "A learned potential's quench, last relaxed in r²SCAN+rVV10 by our DFT code.", "cubic_cell_side_angstrom": 10.938, "positions_angstrom": {"Hf": [[9.24, 3.93, 5.54], [4.26, 2.31, 7.38], [2.6, 7.79, 6.07], [2.31, 10.44, 7.92], [6.34, 6.08, 6.65], [5.57, 10.64, 3.04], [7.54, 6.21, 3.63], [7.56, 8.3, 8.9], [2.52, 4.7, 4.55], [10.52, 6.43, 3.54], [2.38, 1.24, 2.45], [10.04, 7.08, 6.64], [1.42, 1.83, 5.69], [4.83, 0.21, 10.19], [2.63, 6.86, 0.14], [3.06, 8.51, 3.06], [2.94, 2.87, 10.59], [8.4, 0.07, 10.75], [3.35, 5.2, 7.7], [9.82, 1.41, 3.33], [10.03, 0.03, 7.75], [1.04, 9.74, 0.0]], "Nb": [[6.34, 2.95, 4.2], [10.4, 6.32, 10.17], [10.32, 2.95, 9.01], [5.96, 8.35, 1.08], [6.71, 0.09, 6.64], [9.18, 9.23, 2.31], [0.54, 4.13, 1.24], [4.92, 5.06, 2.04], [4.43, 8.14, 8.68], [0.18, 9.57, 4.91]], "O": [[2.92, 6.87, 4.22], [2.18, 9.36, 4.74], [5.0, 8.54, 2.88], [2.09, 5.82, 6.3], [9.32, 3.75, 7.64], [1.04, 4.92, 3.24], [8.79, 7.07, 10.05], [3.05, 0.9, 6.55], [6.67, 0.87, 10.57], [10.56, 5.36, 5.67], [0.52, 7.63, 5.18], [1.44, 8.61, 7.43], [6.64, 4.4, 2.91], [1.18, 0.32, 1.2], [7.3, 4.6, 5.49], [2.18, 3.16, 1.59], [8.43, 0.81, 6.75], [10.94, 8.61, 3.06], [6.29, 6.55, 1.85], [10.51, 2.47, 5.04], [7.47, 8.98, 0.11], [8.97, 7.16, 4.83], [5.09, 4.48, 7.05], [1.86, 5.03, 10.86], [4.64, 7.61, 10.87], [0.62, 10.59, 9.15], [2.66, 3.46, 6.41], [5.72, 9.41, 9.33], [9.16, 4.92, 3.58], [9.48, 10.34, 4.01], [8.85, 9.89, 9.02], [5.64, 2.23, 5.8], [3.73, 1.31, 0.69], [5.16, 10.1, 0.99], [7.0, 9.32, 7.15], [3.52, 6.31, 1.9], [4.33, 4.31, 3.76], [6.0, 6.97, 8.67], [4.33, 6.93, 6.94], [3.56, 10.68, 3.09], [8.82, 7.36, 2.35], [0.36, 2.0, 7.68], [10.46, 2.76, 2.0], [3.13, 6.68, 9.11], [8.12, 2.32, 4.2], [10.83, 5.98, 1.36], [3.89, 9.29, 7.22], [10.09, 4.38, 10.47], [10.03, 9.5, 0.61], [2.31, 2.6, 4.07], [7.25, 9.45, 2.59], [3.67, 3.66, 8.92], [2.25, 8.58, 1.28], [0.69, 10.91, 6.37], [6.16, 6.86, 4.9], [5.62, 0.86, 8.03], [9.93, 9.23, 6.48], [5.69, 1.73, 2.98], [6.04, 10.65, 4.95], [0.95, 2.74, 10.24], [3.34, 1.21, 9.08], [8.16, 6.91, 7.4], [3.09, 9.56, 9.71], [4.59, 4.07, 0.59], [0.83, 7.67, 10.39], [10.79, 6.16, 8.37], [9.35, 1.43, 9.51], [0.79, 0.55, 3.87], [8.86, 0.45, 1.76]]}}, "density": {"method": "The volume that VASP's r²SCAN+rVV10 gave after the learned potential's quench.", "known_error": "It was 4% from the measured density (root mean square) in 45 oxide glasses and dense films.", "g_per_cm3": 7.56}, "thermal_conductivity": {"method": "Calculated by the harmonic theory of Allen and Feldman, in r²SCAN+rVV10 without spin, by our plane-wave PAW DFT code. That relaxed the cell's atoms again at its volume, to 0.003 eV/Å, and found its force constants by perturbation theory, at 500 eV and Γ. They were interpolated to 4×4×4 wavevectors, with the long-ranged forces of the Born charges. A mode's diffusivity sums its couplings to the others by the heat flux, and we gave that sum's delta function a Gaussian's standard deviation of 1.1 meV, which is four spacings of the lower half of the modes. The modes have Bose–Einstein statistics, and the structure is frozen at every temperature. Anharmonicity, the long free paths of sound waves, any electrons' heat and a film's interfaces are left out.", "known_error": "It usually reads low, and it failed its check on films. For about 55 bulk oxide glasses at room temperature, it gave a median 0.8 of the measured value, and 0.65 to 1.1 for eight in ten. About a quarter of those were measured as diffusivities, which we multiplied by our own heat capacities. For 19 oxide and nitride films the median was 0.8 too, but that range was 0.5 to 1.6, and it predicted the changes between one laboratory's films no better than assuming none. In–Zn and In–Ga–Zn oxides read 0.45 to 0.75, and no oxide of Hf or Zr could be checked. Other temperatures are nearly unchecked, and the cold values can be much lower still, as Si₃N₄'s was at 100 K.", "at_300_k_w_per_m_k": 0.784, "along_x_y_and_z_at_300_k_w_per_m_k": [0.756, 0.801, 0.795], "by_temperature_w_per_m_k": {"100 K": 0.372, "150 K": 0.518, "200 K": 0.633, "250 K": 0.72, "300 K": 0.784, "400 K": 0.867, "500 K": 0.914, "600 K": 0.943}}, "dielectric_response": {"method": "Perturbation theory in r²SCAN+rVV10 by our DFT code, on a shifted 2×2×2 mesh, with the ions' part from the harmonic modes at Γ. One soft mode can dominate that part in a cell.", "known_error": "These weren't themselves checked against measurements. In 356 oxide cells both constants were a median 2% above those of a method in VASP, whose static constant erred by about 25% against measured oxides. That one was 1.6 to 1.8 times too high for five of nine films with much La or Zr, and only 0.4 to 0.6 of the four highest measured constants, those of Nb₂O₅, SrTa₂O₆, LaLuO₃ and a bismuth borate.", "electronic_dielectric_constant": 4.44, "static_dielectric_constant": 21.3, "mean_born_charges_e": {"Hf": 5.12, "Nb": 5.68, "O": -2.46}}, "run_times": ["r²SCAN+rVV10 relaxation, perturbation theory with a field and Allen–Feldman sums in our DFT code (101 atoms): 854 s on 16 vCPUs (AMD EPYC)."]}